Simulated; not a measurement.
{"formula": "YMg11", "space_group": "I4_1/amd", "property": "plasma frequency and Fermi velocity", "method": {"name": "r²SCAN", "program": "The DFT code and BoltzTraP2 26.3.1", "known_error": "In our tests on 28 metals, its plasma frequencies missed the measured ones by 13% in the median and were mostly too high, most of all in the magnets Fe and FeSn, at 1.7 and 2.6 times the measured."}, "notes": ["BoltzTraP2 interpolated the bands from 714 irreducible k-points. The sums over the Fermi surface are at 300 K, without spin–orbit coupling. The plasma frequency is Drude's, unscreened. All electrons are taken to have one mean free path λ, which isn't calculated. Correlations that make electrons heavier are left out."], "structure": {"origin_choice": 2, "cell": {"a": 12.13, "c": 7.776}, "sites": [["Y", "4a", 0, 0.75, 0.125], ["Mg", "4b", 0, 0.25, 0.375], ["Mg", "8d", 0, 0, 0.5], ["Mg", "32i", 0.1216, 0.0469, 0.1753]], "relaxed_in": "r²SCAN", "starting_structure": "a calculated one from the Alexandria database"}, "values": {"plasma_frequency_eV": 3.29, "rms_fermi_velocity_1e5_m_per_s": 5.47, "resistivity_times_mean_free_path_1e-16_ohm_m2": 26.4, "lowest_plasma_frequency_eV": 3.22, "highest_plasma_frequency_eV": 3.44, "resistivity_times_mean_free_path_along_best_axis_1e-16_ohm_m2": 24.7, "resistivity_times_mean_free_path_along_worst_axis_1e-16_ohm_m2": 27.3}, "ground_state": {"method": "r²SCAN", "program": "dft", "energy_above_hull_meV_per_atom": 52, "magnetic_order": "none"}, "notes_on_the_results": {"notes": ["The plasma frequency is 3.22 eV in the ab plane and 3.44 along c, with a root mean square of 3.29. On their own k-mesh, these sums have 0.33 states per eV and atom at the Fermi level.", "The resistivity times λ is 27.3 × 10⁻¹⁶ Ω m² in the ab plane and 24.7 along c, with a harmonic mean of 26.4."]}, "run_times": {"this_property": ["r²SCAN single point with band energies, 9 runs (24 atoms, 96 k-points): from 7 s (bands at 26 k-points) to 82 s (bands at 714 k-points) on 16 vCPUs, summing to 6.0 min.", "BoltzTraP2, band interpolation and Boltzmann transport, 5 runs (24 atoms, 12 bands): from 3 s (26 irreducible k-points) to 7 s (714 irreducible k-points) on 4 vCPUs (Intel Xeon), summing to 22 s.", "Together these used 98 vCPU-minutes."]}}